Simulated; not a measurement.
{"formula": "NbW2Mo3", "space_group": "Imma", "property": "Bader charges", "method": {"name": "r²SCAN, with Bader's analysis of the density", "program": "our DFT code", "known_error": "In our tests on over 100 crystals, our DFT code's and VASP's mean charges of an element differed by 0.01 e in the median, and by about 0.3 e at most, in perchlorates, where our DFT code's match a calculation with all the electrons."}, "notes": ["Sites are numbered by element in the order of the structure's list, and are given only where an element's atoms differ by 0.05 e or more.", "A Bader charge is not an oxidation state: in a salt it's usually smaller, and in an alloy it also counts how the atoms share the space.", "Our own script averages the atoms' charges, and gives any maximum of the density on a bond between two like atoms of a non-metal or metalloid to those atoms.", "Electrons between the atoms, as in an electride, count as an atom's unless the density has a maximum there.", "The values leave out spin–orbit coupling."], "values": {"mean_charges_e": {"Nb": 0.62, "W": -0.23, "Mo": -0.05}, "charges_of_unlike_sites_e": {"W1": -0.32, "W2": -0.15}, "mean_basin_volumes_Å3": {"Nb": 14.3, "W": 17.1, "Mo": 15.9}}, "structure": {"cell": {"a": 4.501, "b": 8.977, "c": 9.542}, "sites": [["Nb", "4e", 0, 0.25, 0.1649], ["W", "4e", 0, 0.25, 0.5028], ["W", "4e", 0, 0.25, 0.833], ["Mo", "4a", 0, 0, 0], ["Mo", "8h", 0, 0.0027, 0.6659]], "relaxed_in": "r²SCAN", "starting_structure": "a calculated one from the Alexandria database"}, "ground_state": {"method": "r²SCAN", "program": "our DFT code", "energy_above_hull_meV_per_atom": 25, "magnetic_order": "none"}, "run_times": {"this_property": ["Our DFT code, r²SCAN single point with Bader charges (12 atoms, 540 k-points): 19 s on 16 vCPUs (AMD EPYC)."]}}